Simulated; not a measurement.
{"formula": "ZnO", "space_group": "P6_3mc", "property": "effective masses", "method": {"name": "r²SCAN without spin–orbit coupling or phonons, as the bare bands' conductivity masses, averaged over each edge's carriers at 300 K", "program": "The DFT code and BoltzTraP2 26.3.1"}, "notes": ["A carrier's mass is the harmonic mean over directions.", "The distance to the next band is the least at one k-point, among the states within 0.1 eV of the edge.", "The remaining notes are on the crystal's structure and ground state.", "A crystal with this formula and space group has been made, but this one began from another, predicted structure, and needn't have the same arrangement of atoms.", "The gap of an oxide of Zn, Cd, In or tetravalent Sn in r²SCAN is often half the real one."], "caution": "Some of these results are doubtful; see the notes after them.", "structure": {"cell": {"a": 3.223, "c": 20.989}, "sites": [["Zn", "2a", 0, 0, 0], ["Zn", "2b", "1/3", "2/3", 0.1251], ["Zn", "2b", "1/3", "2/3", 0.3749], ["Zn", "2b", "1/3", "2/3", 0.7501], ["O", "2a", 0, 0, 0.094], ["O", "2b", "1/3", "2/3", 0.2191], ["O", "2b", "1/3", "2/3", 0.469], ["O", "2b", "1/3", "2/3", 0.8439]], "relaxed_in": "r²SCAN", "starting_structure": "a calculated one from the Open Quantum Materials Database"}, "values": {"electron_mass_mₑ": 0.2, "electron_masses_by_direction_mₑ": {"in the ab plane": 0.2, "along c": 0.2}, "electron_density_of_states_mass_mₑ": 0.19, "effective_density_of_conduction_states_at_300_K_per_cm3": 2.1e+18, "conduction_bottom_at": "Γ", "distance_to_the_next_conduction_band_eV": 0.65, "hole_mass_mₑ": 2.2, "hole_masses_by_direction_mₑ": {"in the ab plane": 2.0, "along c": 2.7}, "hole_density_of_states_mass_mₑ": 3.4, "effective_density_of_valence_states_at_300_K_per_cm3": 1.6e+20, "valence_top_at": "Γ", "distance_to_the_next_valence_band_eV": 0.0}, "measured": ["Measured on ZnO (phase not stated): electron mass 0.24 m_e (single crystal, bare mass, above LO phonon frequency, Faraday effect).", "Measured on ZnO (wurtzite, P63mc): electron mass 0.247 m_e (in the basal plane, bare band mass at conduction band minimum, method of four coefficients).", "Measured on ZnO (wurtzite, P63mc): electron mass 0.28 m_e (along c, 300 K).", "Measured on ZnO (hexagonal, P63mc): electron mass 0.27 m_e (300 K).", "Measured on ZnO (wurtzite, P63mc): electron mass 0.28 m_e (isotropic).", "Measured on ZnO (wurtzite, P63mc): hole mass 0.59 m_e.", "Measured on ZnO (wurtzite, P63mc): hole mass 0.59 m_e (in the basal plane, B valence band).", "Measured on ZnO (wurtzite, P63mc): hole mass 0.59 m_e (along c, A valence band).", "Measured on ZnO (wurtzite, P63mc): hole mass 0.59 m_e (in the basal plane, A valence band).", "Measured on ZnO (wurtzite, P63mc): hole mass 0.59 m_e (along c, B valence band).", "Measured on ZnO (wurtzite, P63mc): hole mass 0.59 m_e (single value).", "Measured on ZnO (phase not stated): hole mass 0.59 m_e (along c, 1.6 K, magnetoreflection)."], "ground_state": {"method": "r²SCAN", "program": "dft", "energy_above_hull_meV_per_atom": 7, "magnetic_order": "none"}, "notes_on_the_results": {"notes": ["Two bands meet at the valence top.", "The gap of these bands, 1.15 eV, is well under HSE06's with spin–orbit coupling, 2.41, so a light band's mass is probably too light.", "The remaining notes are on the crystal's structure and ground state.", "The crystal lies 7 meV per atom above another structure of this formula, a measured one (COD 2300450) in space group P6_3mc too but with its atoms arranged differently."], "on_the_method": {"known_error": "These bands' gap is far from HSE06's, which our tests don't cover, and a light band's mass can then be off by a factor of two or more."}}, "run_times": {"this_property": ["r²SCAN single point with band energies, 3 runs (16 atoms, 98 k-points): from 13 s (bands at 42 k-points) to 20 s (bands at 57 k-points) on 4 vCPUs (AMD EPYC), summing to 50 s.", "r²SCAN single point with band energies, 3 runs (16 atoms, 98 k-points): from 9 s (bands at 102 k-points) to 15 s (bands at 320 k-points) on 16 vCPUs (AMD EPYC), summing to 37 s.", "BoltzTraP2, band interpolation and Boltzmann transport (16 atoms, 13 bands, 229 irreducible k-points): 17 s on 4 vCPUs (AMD EPYC).", "Together these used 14 vCPU-minutes."]}}